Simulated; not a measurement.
{"material": "AlN with Ca on 8.33% of the cation sites and Zr on 8.33% of the cation sites, stress-free", "series": ["AlN with 4 X on cation sites and 4 Zr on cation sites, in a cell of 48 formula units, stress-free: the element X changes", "AlN with 4 Ca on cation sites and 4 X on cation sites, in a cell of 48 formula units, stress-free: the element X changes", "AlN with n Ca on cation sites and n Zr on cation sites, in a cell of 48 formula units, stress-free: the number n changes", "Wurtzites with 4 Ca on cation sites and 4 Zr on cation sites, in a cell of 48 formula units, stress-free: the host changes"], "method": "Plane-wave PAW DFT in our DFT code, with static nuclei, in a neutral periodic cell of 48 formula units, Al40Ca4Zr4N48. Structures were searched with the learned potential PET-MAD, which also proposed the steps, and relaxed on r²SCAN+rVV10's forces at the k-point (¼, ¼, ¼). Values in r²SCAN, PBEsol and LDA are each relaxed again in that functional, on its own lattice, and HSE06's are single points on the r²SCAN+rVV10 structures. Energies, gaps and charges are taken on four k-points that include Γ, after a search for lower electronic states, which also tries spin in the main method, and in the others if the gap is narrow. A gap is between the last filled and the first empty level there, a defect's included. The smooth cutoff is centred at 570 eV, or 510 eV in HSE06. The cell's size and c/a are free, and it keeps its hexagonal shape. The cations are in one fixed quasi-random arrangement. Coordinations are Hoppe's effective ones, with their weighted bond lengths. The dopants' and vacancies' sites aren't searched again in the reversed state, so it can differ in energy. Uniform reversal is a climbing elastic band on which the columns of atoms along c are held in step. The atoms are otherwise free. A barrier is its top over the starting state. That top wasn't tested for a second unstable direction, so a lower way may lie beside it. The polarisation is half the charge that a reversal moves along c, by Berry phases. Those phases, and the images' and the reversed state's energies, are at (¼, ¼, ¼). The steepest slope is the field along c at which the band's own path would run downhill throughout. Nothing is relaxed in a field, so it only estimates the intrinsic coercive field. Real films switch by nuclei and moving walls, at lower fields. The free path holds no atoms, and its barrier depends on the cell's size. It was searched with PET-MAD, on which its way between the saddles rests. The other methods have only the saddle that is highest in the main one.", "known_errors": ["The checks against measurements give mean differences, for r²SCAN+rVV10 unless another method is named. Our marks were set beforehand. A value's is in brackets, and changes between compositions or stresses have to be within 50% of their size, with 80% going the right way.", "The polarisation, against the remanent one of AlScN, AlBN, AlYN, AlGdN, GaScN and ZnMgO films: 7% off on 15 values (mark 10%); the changes are 37% off; 6 of 6 go the right way. This met our marks.", "The steepest slope of a uniform reversal's energy against its polarisation, in stress-free cells, against alloy films' coercive fields: 4.0 times as large on 9 values (mark 50%). This missed our marks. In clamped AlScN it's 6 times. Films switch by nuclei and moving walls.", "That slope's relative changes, against those of coercive fields: the changes are 39% off; 12 of 14 go the right way. This met our marks.", "Barriers have no measured values. Other dopants weren't checked, nor the effects of vacancies.", "VASP's r²SCAN+rVV10 differs by 1% on 6 barriers (of 228 meV per formula unit on average).", "In undoped crystals, on 24 barriers (of 409 meV per formula unit on average), the differences from the RPA are 3% for r²SCAN+rVV10, 4% for r²SCAN, 8% for PBEsol, 4% for LDA and 2% for HSE06.", "The free path is searched twice, the second time harder, and the lower sound one is kept. ", "Our DFT code warns that the Berry phases' mesh is coarse, but 2×2×4 k-points changed 7 polarisations by 0.2% at most.", "Another quasi-random arrangement of the dopants changed 12 uniform barriers by 4% on average, and 19 meV per formula unit at most."], "starting_state": {"r²SCAN+rVV10": {"a_A": 3.207, "c_A": 5.048, "c_over_a": 1.574, "mean_u": 0.3866, "least_and_most_buckling_of_a_column_A": [0.24, 0.68], "volume_per_cation_site_A3": 22.47, "by_element": {"Al": {"coordination": 3.9, "bond_A": 1.901, "bader_charge_e": 2.49}, "Ca": {"coordination": 4.0, "bond_A": 2.251, "bader_charge_e": 1.43}, "Zr": {"coordination": 4.1, "bond_A": 2.069, "bader_charge_e": 2.3}, "N": {"coordination": 3.7, "bond_A": 1.918, "bader_charge_e": -2.39}}}, "gap_eV": {"r²SCAN+rVV10": 2.63, "HSE06": 3.46}}, "uniform_reversal": {"by the layered hexagonal structure": {"motion": "Each buckled layer flattens, and buckles the other way.", "barrier_meV_per_formula_unit": {"r²SCAN+rVV10": 195.0, "r²SCAN": 204.8, "PBEsol": 153.4, "LDA": 149.8, "HSE06": 191.1}, "polarisation_uC_per_cm2": {"r²SCAN+rVV10": 121.8, "r²SCAN": 121.7, "PBEsol": 120.7, "LDA": 122.0}, "steepest_slope_as_a_field_there_and_back_MV_per_cm": {"r²SCAN+rVV10": [24.2, 22.4], "r²SCAN": [25.2, 23.6], "PBEsol": [20.0, 18.3], "LDA": [20.1, 18.3]}, "reversed_state's_energy_meV_per_formula_unit": {"r²SCAN+rVV10": 14.9, "r²SCAN": 14.9, "PBEsol": 14.2, "LDA": 14.1}, "r²SCAN+rVV10": {"anions'_mean_travel_against_the_cations_A": 1.138, "effective_charge_of_an_anion_over_that_travel_e": -3.0, "images": {"charge_switched_uC_per_cm2": [0.0, 7.2, 17.3, 31.7, 53.0, 83.0, 126.5, 160.8, 188.9, 209.6, 224.5, 235.3, 243.5], "energy_meV_per_formula_unit": [0.0, 12.0, 44.3, 91.8, 146.0, 184.9, 194.9, 187.2, 152.8, 103.8, 57.9, 26.3, 14.9], "largest_force_left_eV_per_A": 0.04}}, "top": {"r²SCAN+rVV10": {"a_A": 3.38, "c_A": 4.306, "c_over_a": 1.274, "mean_u": 0.5038, "least_and_most_buckling_of_a_column_A": [-0.02, 0.0], "volume_per_cation_site_A3": 21.3, "by_element": {"Al": {"coordination": 4.4, "bond_A": 1.959, "bader_charge_e": 2.51}, "Ca": {"coordination": 4.9, "bond_A": 2.224, "bader_charge_e": 1.39}, "Zr": {"coordination": 4.8, "bond_A": 2.1, "bader_charge_e": 2.32}, "N": {"coordination": 4.3, "bond_A": 1.979, "bader_charge_e": -2.4}}}, "gap_eV": {"r²SCAN+rVV10": 2.12, "HSE06": 2.88}}}}, "lowest_free_path_found": {"search": "PET-MAD relaxed 10 paths, towards 1 reversed state. The one that was kept, by its r²SCAN+rVV10 top, began as the route by the layered hexagonal structure, taken by single columns. It has 20 high summits in PET-MAD, of which r²SCAN+rVV10 refined 1.", "barrier_meV_per_formula_unit": {"r²SCAN+rVV10": 71.4, "r²SCAN": 68.6, "PBEsol": 68.3, "LDA": 70.9, "HSE06": 67.7}, "r²SCAN+rVV10": {"barrier_eV_per_cell": 3.43, "barrier_over_the_lowest_uniform_one": 0.37, "columns_at_the_top": {"under a fifth of the way": 9, "on their way": 1, "over four fifths of the way": 14}}, "top": {"r²SCAN+rVV10": {"a_A": 3.223, "c_A": 5.071, "c_over_a": 1.573, "mean_u": 0.5195, "least_and_most_buckling_of_a_column_A": [-0.69, 0.66], "volume_per_cation_site_A3": 22.81, "by_element": {"Al": {"coordination": 3.9, "bond_A": 1.897, "bader_charge_e": 2.49}, "Ca": {"coordination": 4.0, "bond_A": 2.259, "bader_charge_e": 1.44}, "Zr": {"coordination": 4.0, "bond_A": 2.072, "bader_charge_e": 2.3}, "N": {"coordination": 3.7, "bond_A": 1.914, "bader_charge_e": -2.39}}}, "gap_eV": {"r²SCAN+rVV10": 2.78, "HSE06": 3.59}}}, "changes": {"from": "AlN, stress-free", "the barrier to uniform reversal by the layered hexagonal structure, in meV per formula unit": {"r²SCAN+rVV10": -31.2, "r²SCAN": -30.0, "PBEsol": -41.1, "LDA": -44.3, "HSE06": -32.5, "methods_agree_on_the_sign": "yes"}, "the barrier on the lowest free path found, in meV per formula unit": {"r²SCAN+rVV10": -23.6, "r²SCAN": -22.8, "PBEsol": -24.2, "LDA": -25.1, "HSE06": -24.3, "methods_agree_on_the_sign": "yes"}, "the polarisation that reverses by the layered hexagonal structure, in μC/cm²": {"r²SCAN+rVV10": -13.2, "r²SCAN": -13.0, "PBEsol": -13.1, "LDA": -14.0, "methods_agree_on_the_sign": "yes"}}, "r²SCAN+rVV10_structure_at_the_top_by_the_layered_hexagonal_structure": {"cell_A": [[10.14, 0.0, 0.0], [0.0, 11.709, 0.0], [0.0, 0.0, 8.612]], "fractional_positions": {"Al": "0.0015 0.0001 0.9705; 0.1617 0.2454 0.9719; 0.9986 0.1631 0.2189; 0.1615 0.4101 0.2091; 0.9952 0.0003 0.4703; 0.1580 0.2487 0.4690; 0.9985 0.1648 0.7219; 0.1563 0.4063 0.7314; 0.0035 0.5028 0.9614; 0.1558 0.7587 0.9589; 0.0025 0.6695 0.2201; 0.1612 0.9230 0.2207; 0.9986 0.5022 0.4805; 0.1542 0.7553 0.4818; 0.9972 0.6670 0.7212; 0.1583 0.9233 0.7196; 0.3273 0.9986 0.9708; 0.5001 0.2460 0.9736; 0.3297 0.1704 0.2154; 0.5010 0.4077 0.2162; 0.5030 0.2455 0.4679; 0.3291 0.1657 0.7262; 0.3305 0.4920 0.9640; 0.5013 0.7538 0.9513; 0.4984 0.9249 0.2214; 0.5090 0.7554 0.4902; 0.5039 0.9233 0.7194; 0.8339 0.2498 0.9579; 0.6675 0.1646 0.2227; 0.6732 0.9973 0.4707; 0.8335 0.2453 0.4823; 0.6670 0.1615 0.7186; 0.8403 0.4177 0.7210; 0.6696 0.5018 0.9558; 0.8434 0.7510 0.9605; 0.8398 0.9196 0.2207; 0.6729 0.5012 0.4871; 0.8409 0.7544 0.4808; 0.6786 0.6726 0.7209; 0.8385 0.9184 0.7203", "Ca": "0.3312 0.0062 0.4715; 0.5114 0.4042 0.7270; 0.3292 0.6718 0.7231; 0.6694 0.9997 0.9714", "Zr": "0.3271 0.6705 0.2167; 0.3279 0.4852 0.4783; 0.8376 0.4125 0.2210; 0.6702 0.6726 0.2215", "N": "0.9989 0.0043 0.2223; 0.1580 0.2485 0.2163; 0.9976 0.1648 0.4744; 0.1450 0.4084 0.4698; 0.9970 0.0049 0.7229; 0.1596 0.2458 0.7287; 0.9947 0.1659 0.9708; 0.1603 0.4131 0.9748; 0.0106 0.5075 0.2219; 0.1544 0.7589 0.2192; 0.9991 0.6633 0.4741; 0.1442 0.9103 0.4695; 0.0020 0.5006 0.7242; 0.1411 0.7637 0.7262; 0.0002 0.6635 0.9715; 0.1616 0.9193 0.9760; 0.3294 0.0045 0.2076; 0.5006 0.2445 0.2214; 0.3284 0.1971 0.4696; 0.5173 0.4122 0.4576; 0.3264 0.0003 0.7379; 0.4996 0.2206 0.7241; 0.3294 0.1710 0.9763; 0.5021 0.4179 0.9874; 0.3284 0.4860 0.2176; 0.5000 0.7624 0.2247; 0.3314 0.6698 0.4669; 0.5177 0.9104 0.4733; 0.3137 0.4825 0.7252; 0.5243 0.7595 0.7216; 0.3337 0.6625 0.9759; 0.4801 0.9079 0.9721; 0.6707 0.9997 0.2371; 0.8358 0.2403 0.2271; 0.6698 0.1674 0.4695; 0.8360 0.4169 0.4797; 0.6753 0.0001 0.7068; 0.8337 0.2520 0.7183; 0.6702 0.1883 0.9760; 0.8390 0.4176 0.9658; 0.6604 0.4966 0.2211; 0.8469 0.7552 0.2268; 0.6730 0.6661 0.4782; 0.8379 0.9150 0.4716; 0.6918 0.5126 0.7255; 0.8389 0.7525 0.7188; 0.6724 0.6698 0.9667; 0.8566 0.9050 0.9737"}}, "run_times": ["one route's r²SCAN+rVV10 relaxations and elastic bands in our DFT code, with starts and steps from PET-MAD (96 atoms): 391 s on 8 vCPUs (AMD EPYC).", "a search for paths with PET-MAD, and its r²SCAN+rVV10 saddles in our DFT code, 2 runs (96 atoms): 2,032 to 3,225 s each on 16 vCPUs (AMD EPYC).", "r²SCAN+rVV10 single points in our DFT code, with a search for lower electronic states and Bader charges (96 atoms): 257 s on 16 vCPUs (AMD EPYC).", "the phases, bands and saddle relaxed again in r²SCAN, in our DFT code, with steps from PET-MAD (96 atoms): 287 s on 8 vCPUs (AMD EPYC).", "r²SCAN single points in our DFT code, with a search for lower electronic states (96 atoms): 95 s on 16 vCPUs (AMD EPYC).", "the phases, bands and saddle relaxed again in PBEsol, in our DFT code, with steps from PET-MAD (96 atoms): 451 s on 8 vCPUs (AMD EPYC).", "PBEsol single points in our DFT code, with a search for lower electronic states (96 atoms): 31 s on 16 vCPUs (AMD EPYC).", "the phases, bands and saddle relaxed again in LDA, in our DFT code, with steps from PET-MAD (96 atoms): 244 s on 8 vCPUs (AMD EPYC).", "LDA single points in our DFT code, with a search for lower electronic states (96 atoms): 25 s on 16 vCPUs (AMD EPYC).", "HSE06 single points in our DFT code, with a search for lower electronic states (96 atoms): 32 s on one H200.", "r²SCAN+rVV10 single points in our DFT code, with a search for lower electronic states and Berry phases (96 atoms): 171 s on 16 vCPUs (AMD EPYC).", "r²SCAN single points in our DFT code, with a search for lower electronic states and Berry phases (96 atoms): 133 s on 16 vCPUs (AMD EPYC).", "PBEsol single points in our DFT code, with a search for lower electronic states and Berry phases (96 atoms): 78 s on 16 vCPUs (AMD EPYC).", "LDA single points in our DFT code, with a search for lower electronic states and Berry phases (96 atoms): 43 s on 16 vCPUs (AMD EPYC)."]}